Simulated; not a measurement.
{"material": "amorphous Sn₇₈Ga₁₃Zn₉ oxide", "nominal_atomic_percent": {"Ga": 4.57, "O": 64.85, "Sn": 27.42, "Zn": 3.16}, "how_its_cells_were_made": "The learned potential PET-MAD-S 1.6 cooled 6 melts of about 98 atoms (starting temperature 3100 to 3700 K) at 68 to 82 K/ps, with its pressure corrected to DFT's, to 45% of their starting temperature, and then to 300 K in a few ps. VASP, in r²SCAN+rVV10 without spin, then relaxed each glass's atoms and volume at 0 K. Springs kept the hot anions from pairing. So fast a quench leaves more disorder than a real glass has, and the composition may really crystallise or unmix.", "cell": "Number 3 of 6. One cell's values scatter about the glass's.", "atoms_in_the_cell": {"Ga": 6, "O": 66, "Sn": 27, "Zn": 3}, "structure": {"method": "A learned potential's quench, last relaxed in r²SCAN+rVV10 by our DFT code.", "cubic_cell_side_angstrom": 10.741, "positions_angstrom": {"Ga": [[9.35, 5.97, 8.55], [6.58, 6.43, 2.1], [1.05, 6.93, 4.23], [8.83, 9.3, 1.65], [1.44, 9.83, 6.28], [7.43, 1.07, 0.9]], "O": [[2.65, 6.5, 3.34], [1.18, 4.77, 4.51], [0.2, 1.87, 1.59], [5.13, 3.07, 1.6], [3.0, 1.43, 0.55], [6.02, 5.97, 6.74], [8.29, 7.8, 6.1], [5.45, 1.62, 4.55], [8.16, 2.75, 0.25], [5.0, 7.52, 1.94], [2.47, 7.6, 10.12], [10.44, 1.84, 4.27], [0.11, 6.68, 5.83], [0.61, 0.41, 7.18], [8.09, 2.62, 7.45], [6.65, 9.64, 5.49], [9.49, 4.25, 4.42], [1.82, 0.27, 3.22], [7.97, 7.14, 8.82], [1.39, 3.74, 10.67], [10.15, 6.9, 3.28], [9.89, 9.1, 8.18], [5.33, 8.1, 7.75], [0.38, 6.63, 8.7], [5.0, 4.8, 3.88], [8.8, 5.22, 6.92], [3.07, 3.1, 5.77], [6.27, 1.53, 10.18], [9.95, 8.14, 10.69], [1.67, 4.41, 8.22], [4.98, 10.13, 3.11], [10.14, 2.04, 9.35], [2.1, 8.62, 7.56], [10.43, 9.63, 5.42], [9.56, 5.14, 10.23], [1.02, 6.38, 1.03], [7.36, 1.73, 2.72], [4.35, 8.01, 5.22], [8.34, 0.77, 5.46], [6.04, 5.89, 0.24], [7.64, 10.31, 8.2], [4.96, 0.61, 7.81], [4.38, 10.15, 10.18], [7.17, 4.64, 2.08], [6.39, 8.56, 10.18], [8.72, 10.56, 0.13], [4.33, 3.4, 9.86], [8.11, 7.49, 1.55], [8.62, 9.99, 3.38], [3.1, 10.68, 5.64], [7.19, 6.63, 4.03], [6.78, 4.65, 8.99], [0.03, 3.17, 6.66], [2.96, 9.14, 1.77], [10.07, 4.41, 1.85], [3.01, 5.64, 6.2], [7.25, 3.53, 5.14], [3.35, 5.38, 0.55], [3.98, 5.97, 8.59], [10.7, 9.7, 1.98], [1.25, 10.39, 10.04], [2.4, 3.41, 2.79], [2.87, 2.04, 8.19], [5.21, 3.18, 7.17], [1.79, 8.61, 4.71], [6.87, 10.16, 1.67]], "Sn": [[4.27, 1.52, 6.17], [6.25, 3.34, 3.39], [3.28, 9.61, 3.9], [0.35, 3.43, 3.24], [6.94, 4.21, 7.03], [5.15, 9.35, 1.09], [3.19, 3.4, 0.96], [0.83, 8.61, 9.29], [1.47, 0.19, 1.18], [8.4, 8.97, 9.59], [6.31, 7.63, 5.57], [3.58, 4.13, 7.69], [0.89, 2.09, 8.07], [8.7, 9.76, 6.48], [9.81, 6.38, 1.26], [2.93, 7.11, 1.45], [6.01, 6.62, 9.1], [10.53, 10.67, 3.74], [6.81, 0.15, 3.92], [9.09, 2.64, 5.66], [10.14, 3.22, 0.22], [9.06, 6.2, 4.96], [3.15, 4.63, 4.34], [4.27, 1.34, 9.6], [3.57, 7.38, 7.02], [6.37, 3.88, 0.13], [1.73, 5.64, 9.92]], "Zn": [[5.67, 9.77, 8.59], [8.07, 1.48, 8.95], [0.73, 4.98, 6.51]]}}, "density": {"method": "The volume that VASP's r²SCAN+rVV10 gave after the learned potential's quench.", "known_error": "It was 4% from the measured density (root mean square) in 45 oxide glasses and dense films.", "g_per_cm3": 6.53}, "thermal_conductivity": {"method": "Calculated by the harmonic theory of Allen and Feldman, in r²SCAN+rVV10 without spin, by our plane-wave PAW DFT code. That relaxed the cell's atoms again at its volume, to 0.003 eV/Å, and found its force constants by perturbation theory, at 500 eV and Γ. They were interpolated to 4×4×4 wavevectors, with the long-ranged forces of the Born charges. A mode's diffusivity sums its couplings to the others by the heat flux, and we gave that sum's delta function a Gaussian's standard deviation of 1.1 meV, which is four spacings of the lower half of the modes. The modes have Bose–Einstein statistics, and the structure is frozen at every temperature. Anharmonicity, the long free paths of sound waves, any electrons' heat and a film's interfaces are left out.", "known_error": "It usually reads low, and it failed its check on films. For about 55 bulk oxide glasses at room temperature, it gave a median 0.8 of the measured value, and 0.65 to 1.1 for eight in ten. About a quarter of those were measured as diffusivities, which we multiplied by our own heat capacities. For 19 oxide and nitride films the median was 0.8 too, but that range was 0.5 to 1.6, and it predicted the changes between one laboratory's films no better than assuming none. In–Zn and In–Ga–Zn oxides read 0.45 to 0.75, and no oxide of Hf or Zr could be checked. Other temperatures are nearly unchecked, and the cold values can be much lower still, as Si₃N₄'s was at 100 K.", "at_300_k_w_per_m_k": 0.865, "along_x_y_and_z_at_300_k_w_per_m_k": [0.841, 0.863, 0.89], "by_temperature_w_per_m_k": {"100 K": 0.454, "150 K": 0.616, "200 K": 0.729, "250 K": 0.809, "300 K": 0.865, "400 K": 0.933, "500 K": 0.971, "600 K": 0.993}}, "dielectric_response": {"method": "Perturbation theory in r²SCAN+rVV10 by our DFT code, on a shifted 2×2×2 mesh, with the ions' part from the harmonic modes at Γ. One soft mode can dominate that part in a cell.", "known_error": "These weren't themselves checked against measurements. In 356 oxide cells both constants were a median 2% above those of a method in VASP, whose static constant erred by about 25% against measured oxides. That one was 1.6 to 1.8 times too high for five of nine films with much La or Zr, and only 0.4 to 0.6 of the four highest measured constants, those of Nb₂O₅, SrTa₂O₆, LaLuO₃ and a bismuth borate.", "electronic_dielectric_constant": 4.34, "static_dielectric_constant": 17.0, "mean_born_charges_e": {"Ga": 3.17, "O": -2.09, "Sn": 4.15, "Zn": 2.31}}, "run_times": ["r²SCAN+rVV10 relaxation, perturbation theory with a field and Allen–Feldman sums in our DFT code (102 atoms): 755 s on 16 vCPUs (AMD EPYC)."]}